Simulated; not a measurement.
{"formula": "Ru2ZnSi", "space_group": "Fm-3m", "property": "band gap", "method": {"name": "HSE06, without phonons or spin–orbit coupling", "program": "dft", "known_error": "In our tests HSE06 closed several narrow gaps, of up to 0.3 eV, and an optical one of 0.75 eV. A zero can also be false where the real crystal has a lower symmetry."}, "structure": {"cell": {"a": 5.882}, "sites": [["Ru", "8c", 0.25, 0.25, 0.25], ["Zn", "4a", 0, 0, 0], ["Si", "4b", 0.5, 0.5, 0.5]], "relaxed_in": "r²SCAN", "starting_structure": "a calculated one from the Alexandria database"}, "values": {"band_gap_eV": 0.0}, "ground_state": {"method": "r²SCAN", "program": "dft", "energy_above_hull_meV_per_atom": 39, "band_gap_eV": 0.0, "magnetic_order": "none"}, "run_times": {"this_property": ["HSE06 single point with band energies (4 atoms, 7×7×7 k-mesh, bands at 4 k-points): 12 s on 16 vCPUs (Intel Xeon)."]}}